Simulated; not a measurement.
{"formula": "ZrRhPtIn", "space_group": "F-43m", "property": "orbital make-up of the electronic states", "method": {"name": "r²SCAN, with Löwdin's projections of the states", "program": "our DFT code", "known_error": "In our tests on 61 crystals, our DFT code and VASP agreed within 0.05 eV on a centre and 1 point on a share nine times in ten, but another choice of orbitals often changes a share by 10 to 60% of itself, and typically moves a centre by 0.1 eV, or by 0.3 for an early metal's d and 0.7 for a metal's p."}, "notes": ["Our DFT code projects the states on free atoms' orbitals, made orthogonal by Löwdin's method, and our own script averages over energy, so counts and shares are approximate.", "A shell's centre is the mean energy of the middle 80% of its filled states, over all its element's atoms, and its marks are the means around their 10% and 90% points. Its count includes its share of the bonds, so a formally empty shell has one too.", "Energies are from the Fermi level, and states are counted down to −12 eV, or −17 for Zr 4d, In 5s and In 5p. A shell may have gaps between its marks, so its centre is a mean and needn't be a level. Weight in a distant band can pull a mark far out, and the centre too.", "Densities of states are of both spins, and are converged to about 5%, except beside narrow peaks and in dips. Those at the Fermi level are averaged over about 0.1 eV, so beside a steep edge they take in its tail.", "The rest of the states lies in shells that aren't named, such as most elements' outer s, or in no orbital, as between the atoms. Most metals' empty p shells aren't projected on, so their neighbours' counts and shares take in part of that weight.", "These states are calculated without spin–orbit coupling, which would split In 5p and Pt 5d."], "structure": {"cell": {"a": 6.544}, "sites": [["Zr", "4a", 0, 0, 0], ["Rh", "4c", 0.25, 0.25, 0.25], ["Pt", "4d", 0.75, 0.75, 0.75], ["In", "4b", 0.5, 0.5, 0.5]], "relaxed_in": "r²SCAN", "starting_structure": "a calculated one from the Alexandria database"}, "values": {"filled_shells": {"Zr 4d": {"electrons_per_atom": 2.8, "centre_eV": -3.28, "lower_mark_eV": -6.0, "upper_mark_eV": -0.7}, "Rh 4d": {"electrons_per_atom": 8.4, "centre_eV": -2.53, "lower_mark_eV": -4.4, "upper_mark_eV": -1.0}, "Pt 5d": {"electrons_per_atom": 8.9, "centre_eV": -3.97, "lower_mark_eV": -5.2, "upper_mark_eV": -2.0}, "In 5s": {"electrons_per_atom": 1.1, "centre_eV": -6.88, "lower_mark_eV": -8.5, "upper_mark_eV": -2.2}, "In 5p": {"electrons_per_atom": 2.3, "centre_eV": -3.75, "lower_mark_eV": -6.0, "upper_mark_eV": -0.8}}, "states_at_the_fermi_level_per_eV_per_atom": 0.56, "mean_states_per_eV_per_atom_in_ranges_from_the_fermi_level": {"−1.5 to 0 eV": 0.44, "−0.3 to 0 eV": 0.66, "0 to 0.3 eV": 0.57, "0 to 1.5 eV": 0.51}, "shares_at_the_fermi_level_percent": {"Rh 4d": 32, "Zr 4d": 24, "Pt 5d": 17, "In 5p": 15, "In 5s": 3, "the rest": 9}, "states_at_the_fermi_level_per_eV_per_atom_of_its_element": {"Zr 4d": 0.55, "Rh 4d": 0.73, "Pt 5d": 0.37, "In 5s": 0.057, "In 5p": 0.33}}, "ground_state": {"method": "r²SCAN", "program": "our DFT code", "energy_above_hull_meV_per_atom": 67, "magnetic_order": "none"}, "notes_on_the_results": {"notes": ["Within 1.5 eV of the Fermi level the density of states, per eV and atom and averaged over about 0.1 eV, is highest (1.03) at −0.40 eV. It stays above half of that from −0.58 to +0.78 eV. Within 1.5 eV of the Fermi level it is lowest (0.074) at −0.90 eV."]}, "run_times": {"this_property": ["Our DFT code, r²SCAN single point with density of states (4 atoms, 9×9×9 k-mesh, 17×17×17 k-mesh for the density of states): 28 s on 4 vCPUs (Intel Xeon)."]}}